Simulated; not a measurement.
{"formula": "TlHgCl3", "space_group": "Pnma", "property": "relaxed structure and ground state", "method": {"name": "vdW-DF-cx", "program": "VASP 6.6.1", "in_general": "The crystal is relaxed with density functional theory in VASP, a plane-wave PAW code, using vdW-DF-cx, a nonlocal van der Waals functional, with spin. DFT starts from a learned potential's guess (PET-MAD or PET-OMat) where that lies near the starting structure, and from the starting structure too where the guess goes far. A few collinear magnetic orders are tried wherever a moment survives, and the relaxation keeps the starting symmetry unless such an order lowers it. All this is at 0 K, for perfectly ordered crystals, without zero-point energy, spin–orbit coupling or a Hubbard U. VASP gives the energies, forces and stresses, and our own optimiser moves the atoms and the cell, with the stress corrected for the finite cutoff.", "caveats": ["Spin–orbit coupling, which is left out, may narrow this gap. In our tests on 202 insulators with thallium, pooled over methods from PBE and r²SCAN to hybrids and G₀W₀, it took 0.15 eV off the gap in the median, and up to 1.0."]}, "structure": {"cell": {"a": 8.967, "b": 4.291, "c": 14.047}, "sites": [["Tl", "4c", 0.0568, 0.25, 0.1683], ["Hg", "4c", 0.3276, 0.25, 0.9502], ["Cl", "4c", 0.222, 0.25, 0.7913], ["Cl", "4c", 0.3452, 0.25, 0.5141], ["Cl", "4c", 0.4577, 0.25, 0.1043]], "relaxed_in": "vdW-DF-cx", "starting_structure": "a calculated one from the Materials Project", "before_relaxation": {"space_group": "Pnma", "cell": {"a": 9.248, "b": 4.37, "c": 14.073}, "sites": [["Tl", "4c", 0.048, 0.25, 0.1662], ["Hg", "4c", 0.3273, 0.25, 0.9534], ["Cl", "4c", 0.2277, 0.25, 0.7953], ["Cl", "4c", 0.3445, 0.25, 0.5162], ["Cl", "4c", 0.4571, 0.25, 0.1034]]}}, "values": {"volume_Å3_per_atom": 27.02, "density_g_per_cm3": 6.28, "formation_energy_eV_per_atom": -0.89, "band_gap_eV": 2.44, "least_direct_gap_eV": 2.44, "magnetic_order": "none"}, "notes_on_the_results": {"notes": ["Relaxed TlHgCl₃: space group Pnma, 20 atoms in the primitive cell, 27.02 Å³ per atom, 6.28 g/cm³", "Neighbours: Tl has 9 Cl at 3.17 to 3.71 Å. Hg has 6 Cl (2 at 2.43 to 2.46 and 4 at 2.79 to 2.98 Å, the nearest two 175° apart). Cl1 has 1 Hg at 2.43 Å and 4 Tl (2 at 3.34 and 2 at 3.39 Å). Cl2 has 2 Hg at 2.79 Å (100° apart) and 3 Tl (2 at 3.17 and 1 at 3.19 Å). Cl3 has 3 Hg (1 at 2.46 and 2 at 2.98 Å) and 2 Tl at 3.32 and 3.71 Å. The shortest Tl–Hg distance is 3.91 Å.", "Formation energy: −0.890 eV per atom, from hcp Tl (space group P6_3/mmc), β-Hg (space group I4/mmm; vdW-DF-cx puts this form 13 meV per atom lower than α-Hg) and Cl₂ molecules.", "Magnetism: no moments survive from a start with parallel spins.", "Band gap (vdW-DF-cx): 2.44 eV, direct, at the zone-boundary point k = (0, 0, 0.5). Spin–orbit coupling, which is left out, may narrow this gap. In our tests on 202 insulators with thallium, pooled over methods from PBE and r²SCAN to hybrids and G₀W₀, it took 0.15 eV off the gap in the median, and up to 1.0. Here k is in the reciprocal axes of the conventional cell."]}, "run_times": {"this_calculation": ["VASP, vdW-DF-cx single point (20 atoms, 12 k-points, spin-polarised, light settings): 2.0 min on 32 vCPUs (AMD EPYC).", "The learned potential PET-OMat, finite-difference Hessian to precondition DFT's relaxation, 2 runs (20 atoms): 12 to 13 s each on 4 vCPUs (AMD EPYC).", "VASP, vdW-DF-cx relaxation, 2 runs (20 atoms): 6.8 min (48 k-points, 3 steps) and 7.5 min (12 k-points, 5 steps) on 32 vCPUs (AMD EPYC).", "VASP, vdW-DF-cx single point with band energies (20 atoms, 16 k-points, bands at 86 k-points): 7.1 min on 32 vCPUs (AMD EPYC).", "Together these used 13 vCPU-hours."]}}